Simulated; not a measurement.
{"formula": "Ni2PdSn4", "space_group": "R-3m", "property": "relaxed structure and formation energy", "method": {"name": "r²SCAN", "program": "dft", "known_error": "On alloys and other crystals with few anions or none in our tests, it missed measured formation enthalpies by 0.05 eV per atom and volumes by 1.5% on average. Its competing phases and elements may have used one too. Put on one zero, their energies agreed within 0.13 meV per atom in nine of ten, but about one magnetic run in fifty ended in another state."}, "notes": ["A learned potential took the relaxation's first steps, and DFT finished it. No distortion of lower symmetry was looked for, except any that an order of spins or orbitals brings, so the crystal may be unstable against one.", "The values with spin–orbit coupling rest on a further run, with no atom moved. All the others leave it out.", "The hull is built from a list of measured and predicted phases of these elements, in the same method. Most of those were relaxed by a learned potential and then loosely by DFT, which in a few left the potential's cell as it was.", "In our tests the cohesive energies of 22 transition metals missed by 0.4 eV per atom on average, and a compound carries its elements' errors in proportion.", "The states at the Fermi level are averaged over about 0.1 eV.", "A label such as Sn1 counts that element's sites, in the structure's order.", "r²SCAN puts grey tin, the reference for Sn, about 0.1 eV per atom too far below white tin, the metal (against the real difference in Mehl et al., arXiv:2010.07168). So a metal's formation energy can be about 0.1 eV too high for each Sn atom, as our fit to measured intermetallics also finds, with a wide scatter. That changes its energy above the hull only where elemental Sn is a competing phase."], "values": {"formation_energy_eV_per_atom": -0.262, "energy_above_hull_meV_per_atom": 2, "cohesive_energy_eV_per_atom": 4.04, "band_gap_eV": 0.0, "states_at_fermi_level_per_eV_per_atom": 0.31, "unenhanced_sommerfeld_coefficient_mJ_per_K2_per_mol_of_atoms": 0.74, "density_g_per_cm3": 8.69, "volume_Å3_per_atom": 19.07, "magnetic_order": "none", "formation_energy_with_spin_orbit_eV_per_atom": -0.258, "band_gap_with_spin_orbit_eV": 0.0, "states_at_fermi_level_with_spin_orbit_per_eV_per_atom": 0.32, "dimensions_of_bonding": 3, "is_polar": false, "nearest_neighbours_Å": {"Ni–Sn": 2.57, "Ni–Pd": 2.65}, "neighbours": {"Ni": "7 Sn (3 at 2.57, 3 at 2.71 and 1 at 2.73 Å) and 1 Pd at 2.65 Å", "Pd": "2 Ni at 2.65 Å and 6 Sn at 2.76 Å", "Sn1": "4 Ni (3 at 2.57 and 1 at 2.73 Å) and 6 Sn (3 at 3.00 and 3 at 3.25 Å)", "Sn2": "3 Ni at 2.71 Å, 3 Pd at 2.76 Å and 3 Sn at 3.25 Å"}, "lowest_mixture_of_other_formulas": [{"formula": "NiSn", "space_group": "P6_3/mmc", "share_of_atoms": 0.571, "formation_energy_eV_per_atom": -0.21}, {"formula": "PdSn2", "space_group": "Fm-3m", "share_of_atoms": 0.429, "formation_energy_eV_per_atom": -0.338, "structure_is_by_analogy": true}], "energy_above_that_mixture_meV_per_atom": 2}, "structure": {"cell": {"a": 4.15, "c": 26.849}, "sites": [["Ni", "6c", 0, 0, 0.0987], ["Pd", "3a", 0, 0, 0], ["Sn", "6c", 0, 0, 0.2003], ["Sn", "6c", 0, 0, 0.3846]], "relaxed_in": "r²SCAN", "before_relaxation": {"source": "a calculated one from the Alexandria database", "space_group": "R-3m", "cell": {"a": 4.197, "c": 27.16}, "sites": [["Ni", "6c", 0, 0, 0.0987], ["Pd", "3a", 0, 0, 0], ["Sn", "6c", 0, 0, 0.2004], ["Sn", "6c", 0, 0, 0.3841]]}}, "notes_on_the_results": {"notes": ["The formation energy is relative to ferromagnetic fcc Ni, fcc Pd (ferromagnetic in r²SCAN, unlike the real metal; the moments lower that metal by about 10 meV per Pd atom) and grey Sn.", "The PdSn₂ in the mixture lies 7 meV per atom below a measured form, which is in space group I4_1/acd (COD 1536200).", "Another structure of this formula, one built by analogy with a form of CoNi₂Sn₄, in space group C2/m, lies 3 meV per atom above the crystal, which counts as a tie, and its volume is about 2% smaller.", "The relaxed crystal is itself among the listed phases, one from Alexandria.", "No lower state came from starting with parallel spins."]}, "run_times": {"relaxation_and_ground_state": ["The learned potential PET-OMat, first guess at the structure, which DFT may not use (7 atoms): 8 s on 4 vCPUs (Intel Xeon).", "r²SCAN single point, 5 runs (7 atoms): from 9 s (338 k-points, light settings) to 18 s (722 k-points) on 4 vCPUs (AMD EPYC), summing to 70 s.", "r²SCAN relaxation (7 atoms, 338 k-points, 5 steps): 25 s on 4 vCPUs (AMD EPYC).", "r²SCAN relaxation (7 atoms, 722 k-points, 5 steps): 13 s on 16 vCPUs (AMD EPYC).", "r²SCAN single point with band energies (7 atoms, 392 k-points, bands at 208 k-points): 11 s on 16 vCPUs (AMD EPYC).", "r²SCAN single point with density of states (7 atoms, 196 k-points, 1,568-point k-mesh for the density of states): 19 s on 4 vCPUs (AMD EPYC).", "r²SCAN+SOC single point with density of states (7 atoms, 196 k-points, 1,568-point k-mesh for the density of states): 25 s on 16 vCPUs (AMD EPYC).", "Together these used 21 vCPU-minutes."]}}